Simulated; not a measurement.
{"property": "core-level binding energies and their shifts (XPS)", "surface": "AlN(0001), with three F for every four top Al atoms", "species": "HNMe2 (dimethylamine), adsorbed whole. Its N is bonded to 1 Al of the surface. It donates 1 hydrogen bond. Within the slab 6 Al–F bonds opened and 1 Al–F bond formed.", "structure_from": "r²SCAN+rVV10 in our DFT code relaxed it, after a search with a learned potential. It's the lowest structure found in which the adsorbate stays whole, and its reactions, which may lead lower, weren't searched for. In that functional it lies at -2.65 eV from the clean slab and the free adsorbate.", "series": ["Core levels after adsorption of HNMe2 on F-ended (0001) faces of semiconductors, changing the compound", "Core levels after adsorption of HNMe2 on AlN(0001), changing how the surface is ended"], "slab": "The slab was cut from the bulk crystal, with 4 bilayers, and H on three in four of the back's N atoms, which fills its bands. The lowest 2 bilayers and those H are held. The top's arrangement is the lowest in DFT of several that annealing with the learned potential PET-MAD-S proposed. Here its cell has 49 N, 48 Al, 16 H, 9 F and 2 C in all, on 1.00 nm², which makes 1.00 of the added species per nm². The slab is undoped, so the field of the crystal's spontaneous polarisation isn't screened by carriers. Its lowest empty level lies at its back, which narrows its gap and can take an adsorbate's electron. In the pattern that was calculated for this cell, two F in three lean into uneven bridges.", "definition": "A binding energy is the energy that takes one electron out of that atom's core shell, with the other electrons relaxed and the nuclei held, as in the main line of an X-ray photoelectron spectrum (XPS). It counts from the clean face's vacuum level, with the substrate's own lines held where they are on the clean face, as spectra are aligned in practice. A measured spectrum counts from the sample's Fermi level, and so lies several eV lower, so it's the distances between the lines here, the substrate's included, that compare with one. A shift is this line less the other, so that a positive one is a higher binding energy. Its initial-state part is the change in the depth of the shell's Kohn–Sham level without a hole, and its final-state part is the rest, which is negative where the hole is better screened. Satellites, multiplets and vibrations are left out.", "method": "Plane-wave PAW DFT in VASP 6.6.1, in r²SCAN, HSE06 and PBEsol, all on that one structure, with a cutoff of 450 eV, real-space projectors, Gaussian smearing of 0.05 eV, the Γ point, and the Coulomb kernel cut off across the vacuum. The PAW files are N_GW, Al_GW, H, F and C. Each energy is the difference of two self-consistent total energies, with and without the hole (ΔSCF). The hole is spherical and has no spin, and the rest of the core is frozen. The runs have no spin. The electron leaves the slab. Our own classical correction turns the thin slab, with a hole in every cell, into a thick solid with one hole. It treats the hole as a charge in a layered dielectric (after Komsa and Pasquarello, Phys. Rev. Lett. 110, 095505, 2013), whose permittivity is the slab's own answer to a field in r²SCAN. With a hole the bands' fillings are held, with few or no empty bands, so VASP's warnings of too few bands and of their order are expected. The energy is minimised until a step gains under 3 meV, or for at most 16 steps (twice, if those still gain over 30), in PBEsol from the ground state's orbitals, and then in each other functional from the last one's. That aims at the state which grows out of the ground state, though where the hole pulls an empty level down, electrons can drift into it. Charges are Bader's, from critic2, and count the hole's own. They're only a rough guide to a shift, since a hole makes its atom's basin swell, and the border between two atoms of one element moves easily. So a species' gain of Bader electrons overstates what the hole draws from the slab, most of all where its atom is bonded to the surface. A bond here is a distance within about 0.4 Å of the sum of two covalent radii.", "scale": "The calculation gives only differences, so each functional is made to match one measured line of each element, which no shift depends on: N 1s at 405.52 eV in NH3 gas (as given by Jana and Herbert, 2023); C 1s at 290.84 eV in CH4 gas (as given by Wang and Chong, 2025); Al 2p3/2 at 72.7 eV from the Fermi level in aluminium (as given by Preobrajenski et al., 2021), with HSE06 made to match r²SCAN on AlCl3 gas instead; F 1s at 694.31 eV in HF gas (as given by Beach, 1985). ", "known_errors": "Our lab check was on OH, water and small molecules on oxides, half of them on TiO₂. r²SCAN missed 14 measured shifts between two lines of one element in one sample by 0.30 eV on average, or 11% of their mean size (HSE06 by 0.31 eV and PBEsol by 0.29 eV), and by 1.1 at most, and had the right sign in 14 of the 14 of 0.2 eV or more. It missed 4 distances between lines of unlike elements by 0.34 eV on average, or 0.16% (HSE06 by 0.26 eV and PBEsol by 0.53 eV), and by 0.5 at most. That met our own marks. It had no case like this one, with such a species on this sort of substrate, so these values' errors may be larger. The scale of Al is set in a metallic crystal, and carries over to other materials less well. On such scales r²SCAN's binding energies of gases were off from measurements by -0.1 to +0.1 eV for Sn, -1.2 to -0.3 eV for Ti, -1.1 to -0.3 eV for Cr, +0.3 to +0.4 eV for Fe and +0.2 to +0.9 eV for Co (at most 0.3%), and no other element was tested. A distance between such a line and another element's has that error too, and shifts between like compounds should be surer. On the molecules by which we chose the PAW files, r²SCAN's shifts differed on average from those of all-electron PySCF, whose whole core relaxes, by 0.04 eV for N (1%; 8 molecules; 0.02 eV in the final-state part alone), 0.05 eV for C (1%; 10 molecules; 0.03 eV in the final-state part alone), 0.15 eV for Al (6%; 6 molecules; 0.09 eV in the final-state part alone) and 0.03 eV for F (3%; 8 molecules; 0.01 eV in the final-state part alone). In tests on a few insulators and semiconductors, a line moved by 0.03 eV on average and 0.16 at most with the holes twice as far apart, at the same coverage (21 holes, in PBEsol); by 0.03 eV on average and 0.10 at most with a thicker slab (9 holes, in PBEsol); by 0.01 eV on average and 0.08 at most with a finer k-mesh (15 holes, in PBEsol); by 0.03 eV on average and 0.13 at most with a cutoff of 600 eV and exact projectors (9 holes, in r²SCAN). Between our thin slabs of one compound, the distance of the substrate's own lines from each other varies by up to about 0.4 eV (0.7 in SrTiO₃). No shift of a surface species from a free molecule was checked against measurements, and such a one also has the error of the face's vacuum level. The lines are for this coverage, and include the field of the species in the other cells. In three PBEsol tests outside metals, a quarter of the coverage moved a line by 0.14 to 0.37 eV, or 14 to 27% of the species' change to the vacuum level. A line also depends on its structure: bonds 0.02 Å shorter moved one molecule's Hf 4f by 0.22 eV.", "substrate": {"about": "Its own lines are of a hole on one atom near the clean slab's middle, which is only 5 Å under its outermost atoms, moved by their initial-state shifts to the mean of that element's atoms there.", "doubt": "This polar slab has a field of its own, which tilted the inner levels by about 0.38 eV a bilayer in a PBEsol test of one ending. That lowers the top's lines against the substrate's own by roughly 0.55 eV, which isn't taken out, and can be most of a shift.", "binding_energy_eV": {"Al 2p3/2": {"r²SCAN": 80.04, "HSE06": 80.06, "PBEsol": 79.88}, "N 1s": {"r²SCAN": 403.33, "HSE06": 403.48, "PBEsol": 403.47}}, "standard_deviation_of_those_atoms'_levels_in_r²SCAN_eV": {"Al": 0.25, "N": 0.09}, "electronic_permittivity_in_the_slab's_middle_in_r²SCAN": 4.3, "change_of_the_vacuum_level_from_the_clean_face's_in_r²SCAN_eV": 0.34}, "lines": [{"line": "N 1s", "atom": "N1", "which_is": "N in HNMe2, bonded to H and 2 C, and to Al of the surface", "atoms_like_it_with_itself": 1, "bond_lengths_ang": {"H": [1.03], "C": [1.49, 1.5], "surface Al": [2.0]}, "hydrogen_bonds": ["donated to F, 2.15 Å from the H", "donated to F, 2.01 Å from the H"], "height_over_the_clean_face's_outermost_heavy_atom_ang": 0.3, "binding_energy_eV": {"r²SCAN": 406.17, "HSE06": 406.26, "PBEsol": 406.23}, "shifts": [{"from": "the substrate's own line", "eV": {"r²SCAN": 2.84, "HSE06": 2.78, "PBEsol": 2.76}, "initial-state_part_in_r²SCAN_eV": 1.84, "final-state_part_in_r²SCAN_eV": 1.0}, {"from": "free HNMe2's N bonded to H and 2 C", "eV": {"r²SCAN": 1.31, "HSE06": 1.38, "PBEsol": 1.27}, "initial-state_part_in_r²SCAN_eV": 3.02, "final-state_part_in_r²SCAN_eV": -1.71}], "in_r²SCAN": {"bader_charge_without_and_with_the_hole_e": [-1.36, -1.29], "species'_gain_of_bader_electrons_with_the_hole": 0.17, "correction_for_the_hole's_images_already_included_eV": 3.38}}, {"line": "C 1s", "atom": "C2", "which_is": "C in HNMe2, bonded to 3 H and N", "atoms_like_it_with_itself": 1, "bond_lengths_ang": {"H": [1.08, 1.09, 1.09], "N": [1.5]}, "height_over_the_clean_face's_outermost_heavy_atom_ang": 1.3, "binding_energy_eV": {"r²SCAN": 291.05, "HSE06": 291.09, "PBEsol": 291.02}, "shifts": [{"from": "free HNMe2's C bonded to 3 H and N", "eV": {"r²SCAN": -0.36, "HSE06": -0.33, "PBEsol": -0.38}, "initial-state_part_in_r²SCAN_eV": 0.86, "final-state_part_in_r²SCAN_eV": -1.22}], "in_r²SCAN": {"bader_charge_without_and_with_the_hole_e": [0.23, -0.81], "species'_gain_of_bader_electrons_with_the_hole": 0.12, "correction_for_the_hole's_images_already_included_eV": 3.56}}, {"line": "C 1s", "atom": "C3", "which_is": "C in HNMe2, bonded to 3 H and N", "atoms_like_it_with_itself": 1, "bond_lengths_ang": {"H": [1.09, 1.09, 1.1], "N": [1.49]}, "height_over_the_clean_face's_outermost_heavy_atom_ang": 0.6, "binding_energy_eV": {"r²SCAN": 291.7, "HSE06": 291.77, "PBEsol": 291.64}, "shifts": [{"from": "free HNMe2's C bonded to 3 H and N", "eV": {"r²SCAN": 0.3, "HSE06": 0.35, "PBEsol": 0.24}, "initial-state_part_in_r²SCAN_eV": 1.88, "final-state_part_in_r²SCAN_eV": -1.58}], "in_r²SCAN": {"bader_charge_without_and_with_the_hole_e": [0.27, -0.82], "species'_gain_of_bader_electrons_with_the_hole": 0.15, "correction_for_the_hole's_images_already_included_eV": 3.42}}, {"line": "Al 2p3/2", "atom": "Al4", "which_is": "surface Al bonded to 3 N, and to N of the species", "atoms_like_it_with_itself": 1, "bond_lengths_ang": {"N": [1.89, 1.9, 1.9], "species N": [2.0]}, "height_over_the_clean_face's_outermost_heavy_atom_ang": -1.7, "binding_energy_eV": {"r²SCAN": 80.14, "HSE06": 80.16, "PBEsol": 79.97}, "shifts": [{"from": "the substrate's own line", "eV": {"r²SCAN": 0.1, "HSE06": 0.11, "PBEsol": 0.09}, "initial-state_part_in_r²SCAN_eV": -0.05, "final-state_part_in_r²SCAN_eV": 0.15}], "in_r²SCAN": {"bader_charge_without_and_with_the_hole_e": [2.4, 2.65], "correction_for_the_hole's_images_already_included_eV": 3.07}}, {"line": "F 1s", "atom": "F5", "which_is": "surface F bonded to Al", "atoms_like_it_with_itself": 5, "bond_lengths_ang": {"Al": [1.66]}, "height_over_the_clean_face's_outermost_heavy_atom_ang": -0.1, "binding_energy_eV": {"r²SCAN": 690.48, "HSE06": 690.41, "PBEsol": 690.48}, "in_r²SCAN": {"bader_charge_without_and_with_the_hole_e": [-0.85, -0.02], "range_of_the_like_atoms'_initial-state_shifts_from_this_one_eV": [-0.26, 0.35], "correction_for_the_hole's_images_already_included_eV": 3.24}}, {"line": "Al 2p3/2", "atom": "Al6", "which_is": "surface Al bonded to F and 3 N", "atoms_like_it_with_itself": 1, "bond_lengths_ang": {"F": [1.66], "N": [1.9, 1.92, 1.93]}, "height_over_the_clean_face's_outermost_heavy_atom_ang": -1.7, "binding_energy_eV": {"r²SCAN": 79.77, "HSE06": 79.79, "PBEsol": 79.6}, "shifts": [{"from": "the substrate's own line", "eV": {"r²SCAN": -0.27, "HSE06": -0.27, "PBEsol": -0.28}, "initial-state_part_in_r²SCAN_eV": -0.68, "final-state_part_in_r²SCAN_eV": 0.41}], "in_r²SCAN": {"bader_charge_without_and_with_the_hole_e": [2.43, 2.77], "correction_for_the_hole's_images_already_included_eV": 3.03}}, {"line": "Al 2p3/2", "atom": "Al7", "which_is": "surface Al bonded to 3 N and F", "atoms_like_it_with_itself": 1, "bond_lengths_ang": {"N": [1.86, 1.87, 1.92], "F": [1.91]}, "height_over_the_clean_face's_outermost_heavy_atom_ang": -1.8, "binding_energy_eV": {"r²SCAN": 80.86, "HSE06": 80.91, "PBEsol": 80.65}, "shifts": [{"from": "the substrate's own line", "eV": {"r²SCAN": 0.82, "HSE06": 0.85, "PBEsol": 0.78}, "initial-state_part_in_r²SCAN_eV": 0.52, "final-state_part_in_r²SCAN_eV": 0.3}], "in_r²SCAN": {"bader_charge_without_and_with_the_hole_e": [2.42, 2.69], "correction_for_the_hole's_images_already_included_eV": 2.99}}, {"line": "Al 2p3/2", "atom": "Al8", "which_is": "surface Al bonded to 3 N", "atoms_like_it_with_itself": 1, "bond_lengths_ang": {"N": [1.83, 1.83, 1.83]}, "height_over_the_clean_face's_outermost_heavy_atom_ang": -2.0, "binding_energy_eV": {"r²SCAN": 80.68, "HSE06": 80.76, "PBEsol": 80.48}, "shifts": [{"from": "the substrate's own line", "eV": {"r²SCAN": 0.64, "HSE06": 0.7, "PBEsol": 0.6}, "initial-state_part_in_r²SCAN_eV": 0.49, "final-state_part_in_r²SCAN_eV": 0.15}], "in_r²SCAN": {"bader_charge_without_and_with_the_hole_e": [2.37, 2.56], "correction_for_the_hole's_images_already_included_eV": 3.0}}], "agreement_of_the_functionals": {"shifts_whose_sign_they_agree_on": 7, "shifts_whose_sign_they_disagree_on": 0, "other_shifts_within_0.1_eV_of_zero_in_one_or_more": 1, "their_mean_span": "0.07 eV, or 9% of the shifts' mean size"}, "clean_face's_top_atoms'_binding_energies_in_r²SCAN_eV": ["F bonded to Al, 0.0 Å deep: 690.78", "Al bonded to 3 N and 2 F, 1.7 Å deep: 81.33", "N bonded to 4 Al, 2.5 Å deep: 402.88", "N bonded to 4 Al, 2.2 Å deep: 403.39", "F bonded to 2 Al, 0.5 Å deep: 692.13", "Al bonded to F and 3 N, 1.7 Å deep: 80.08", "Al bonded to F and 3 N, 1.8 Å deep: 80.69"], "structure": {"about": "In Å, with z along the outward normal. The atoms with lines are numbered, and the rest of the species and the slab's nearest atoms follow.", "cell_ang": [[10.752, 0.0, 0.0], [-5.376, 9.311, 0.0], [0.0, 0.0, 24.0]], "atoms": ["N1 0.00 0.00 0.00", "C2 -0.34 -1.03 1.04", "C3 1.28 0.66 0.39", "Al4 -0.19 -0.48 -1.93", "F5 -3.13 7.38 -0.33", "Al6 -2.94 -2.05 -1.93", "Al7 -2.77 4.25 -2.05", "Al8 2.49 1.05 -2.25", "H 1.50 1.53 -0.26", "H 1.18 1.12 1.37", "H 2.08 -0.07 0.42", "H -0.73 0.72 0.10", "H -1.32 -1.45 0.81", "H -0.37 -0.54 2.01", "H 0.41 -1.81 1.02", "Al -2.90 7.24 -1.97", "F -3.01 -2.10 -0.28", "N 1.59 -0.50 -2.61", "N 1.58 2.59 -2.63", "N 4.29 1.07 -2.60", "N -1.07 4.09 -2.79", "N -3.79 5.71 -2.62", "N -1.09 1.02 -2.62", "N -3.81 -0.48 -2.58", "N -1.11 -2.04 -2.52", "F -1.72 5.25 -0.79", "N -3.88 -3.62 -2.53", "N -3.74 2.67 -2.51", "F -2.68 0.97 -0.30", "F -0.41 2.78 -0.44", "F -0.08 -3.73 -0.31", "F 2.35 3.95 -0.30", "Al -0.23 2.60 -2.10", "Al -0.35 5.65 -2.06", "N 2.49 1.05 -5.09", "Al 4.30 1.06 -4.50", "Al 1.57 -0.52 -4.50", "Al 1.58 2.61 -4.51", "Al -2.88 1.06 -1.95"]}, "run_times": ["the ground state of a slab in VASP, in PBEsol and then r²SCAN and then HSE06, with its answer to a field (124 atoms): 781 s on 16 vCPUs (AMD EPYC).", "a core hole of a slab in VASP, in PBEsol and then r²SCAN and then HSE06, 8 runs (124 atoms): 263 to 459 s each on 16 vCPUs (AMD EPYC, Intel Xeon)."]}